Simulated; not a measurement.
{"formula": "Zr2FeAu", "space_group": "P4/mmm", "property": "Bader charges", "method": {"name": "r²SCAN, with Bader's analysis of the density", "program": "our DFT code", "known_error": "In our tests on over 100 crystals, our DFT code's and VASP's mean charges of an element differed by 0.01 e in the median, and by about 0.3 e at most, in perchlorates, where our DFT code's match a calculation with all the electrons."}, "notes": ["A Bader charge is not an oxidation state: in a salt it's usually smaller, and in an alloy it also counts how the atoms share the space.", "Our own script averages the atoms' charges, and gives any maximum of the density on a bond between two like atoms of a non-metal or metalloid to those atoms.", "Electrons between the atoms, as in an electride, count as an atom's unless the density has a maximum there.", "The values leave out spin–orbit coupling.", "The remaining notes are on the crystal's structure and ground state.", "r²SCAN puts the magnetic metals Cr, Fe and Co too low in energy beside many of their compounds, so one that has been made can seem unstable, most of all where that element is among its competing phases.", "r²SCAN can give a metal moments that are too large, or that the real one lacks, and can choose the wrong order."], "structure": {"cell": {"a": 3.289, "c": 6.801}, "sites": [["Zr", "2g", 0, 0, 0.2279], ["Fe", "1c", 0.5, 0.5, 0], ["Au", "1d", 0.5, 0.5, 0.5]], "relaxed_in": "r²SCAN", "starting_structure": "a calculated one from the Alexandria database"}, "values": {"mean_charges_e": {"Zr": 1.36, "Fe": -1.2, "Au": -1.52}, "mean_basin_volumes_Å3": {"Zr": 15.0, "Fe": 18.6, "Au": 25.0}}, "ground_state": {"method": "r²SCAN", "program": "our DFT code", "energy_above_hull_meV_per_atom": 74, "magnetic_order": "antiferromagnetic"}, "run_times": {"this_property": ["Our DFT code, r²SCAN single point with Bader charges (8 atoms, 676 k-points, spin-polarised): 62 s on 4 vCPUs (AMD EPYC)."]}}